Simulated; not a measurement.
{"formula": "LaMg3Pd2", "space_group": "P6/mmm", "property": "electric field gradients and quadrupole couplings", "method": {"name": "r²SCAN", "program": "our DFT code", "known_error": "In our tests on 74 crystals, none a known magnet or with a U, 83 quadrupole couplings lay typically 10% from the measured ones, but small ones can be far off, and in four salts with nearly degenerate d orbitals Fe's Mössbauer splittings were mostly 1.6 to 3 times too large."}, "notes": ["The gradients are for atoms at rest. Vzz is the tensor's principal value of largest size. A coupling is the size of eQVzz/h, for the isotope's tabulated quadrupole moment Q (Stone, IAEA, INDC(NDS)-0833, 2021).", "The gradient at Pd is what is left of large parts that cancel. In our repeats of gradients over 0.3 × 10²¹ V/m² that passed our other checks, our DFT code's and VASP's sizes differed by over a quarter at 3 of 36 sites of Pd and 12 of 55 of Pt.", "The gradients are those of the magnetic state, whose order, uneven filling of the orbitals or slight distortion can give a site a gradient or an asymmetry that the structure's symmetry forbids. Where it makes a site's atoms differ, the largest is given. An NQR line leaves out the hyperfine field of that order, which would split it."], "caution": "Some of these results are doubtful; see the notes after them.", "structure": {"cell": {"a": 5.85, "c": 4.309}, "sites": [["La", "1a", 0, 0, 0], ["Mg", "3g", 0.5, 0, 0.5], ["Pd", "2c", "1/3", "2/3", 0]], "relaxed_in": "r²SCAN", "starting_structure": "a calculated one from the Alexandria database"}, "values": {"sites": {"La": {"Vzz_1e21_V_per_m2": 12.4, "asymmetry": 0.0, "Vzz_axis": "along c", "isotope": "139La", "quadrupole_coupling_size_MHz": 61.9, "highest_NQR_line_MHz": 13.3}, "Mg": {"Vzz_1e21_V_per_m2": 1.72, "asymmetry": 0.3, "isotope": "25Mg", "quadrupole_coupling_size_MHz": 8.28, "highest_NQR_line_MHz": 2.44}, "Pd": {"Vzz_1e21_V_per_m2": 3.35, "asymmetry": 0.0, "isotope": "105Pd", "quadrupole_coupling_size_MHz": 53.5, "highest_NQR_line_MHz": 16.1}}}, "ground_state": {"method": "r²SCAN", "program": "our DFT code", "energy_above_hull_meV_per_atom": 50, "magnetic_order": "ferromagnetic"}, "notes_on_the_results": {"notes": ["At Mg and Pd, a coarser mesh of k-points may change the gradient by up to a quarter, or by 0.04 × 10²¹ V/m² where it is small.", "The remaining notes are on the crystal's structure and ground state.", "Another structure of this formula, one from Alexandria in space group P6/mmm too but with its atoms arranged differently, lies 29 meV per atom below the crystal.", "DFT often gives a metal weak moments that the real one lacks, so this one's may not be real."]}, "run_times": {"this_property": ["Our DFT code, r²SCAN single point with electric field gradients, 2 runs (6 atoms, spin-polarised): 28 s (1,815 k-points) and 87 s (3,724 k-points) on 16 vCPUs (Intel Xeon)."]}}